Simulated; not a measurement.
{"material": "A free film of tetragonal (P4₂/nmc) HfO2 with (112) faces, 4 layers of cations thick, at its crystal's own lattice, bare", "series": ["A free film of tetragonal (P4₂/nmc) HfO2 with (112) faces, at its crystal's own lattice, bare. What changes is the thickness.", "A free film of HfO2 with faces that come from the fluorite cube's {110}, 4 layers of cations thick, at its crystal's own lattice, bare. What changes is the phase and its face.", "A free film of a compound in the phase tetragonal (P4₂/nmc) with (112) faces, 4 layers of cations thick, at its crystal's own lattice, bare. What changes is the compound."], "method": "Plane-wave PAW DFT in VASP 6.6.1, with static nuclei and a 600 eV cutoff, on a neutral periodic film of Hf8O16 with 14 Å of vacuum and a dipole correction. It was cut from the crystal's r²SCAN+rVV10 structure (indexed on a cell of 3.565, 3.565 and 5.157 Å at 90.0°, 90.0° and 90.0°), with a face of 5.042 × 7.212 Å at 90.0°. Energies are on a 2×1 k-mesh that is shifted off Γ. Levels are on a 2×2 one with Γ, which can miss a band's edge, and so are HSE06's energies, as differences from r²SCAN+rVV10's. One-shot HSE06 is HSE06's energy and levels on r²SCAN+rVV10's orbitals, without self-consistency. There is no vibrational energy, substrate or electrode. The learned potential PET-MAD, with an electrostatic term of ours, relaxed 226 arrangements of a face on 1 cut between the layers of cations, with the inside held, and then 55 whole films. It also relaxed 31 starts made from the forms that like films take at another thickness or strain, in a smaller cell or in a like compound. With steps from PET-MAD, r²SCAN+rVV10 relaxed 6 structures, and this is the lowest. The others ended +0.00, +0.00, +0.00, +0.00 and +0.00 eV from it. One that only DFT keeps may have little or no barrier against leaving its phase. No larger cell was searched, and no other phase unless this film or a like one fell into it. Every atom was free, with no symmetry. The other functionals' values are single points on that structure and on its crystal's. By our own marks, a film keeps its phase if at most a twentieth of its middle layers' bonds break, as few are new, and as vectors they lie within 0.3 Å of the crystal's on average, and keep 40% of the differences between their lengths. A bond that moves by over 1.2 Å counts as broken.", "known_errors": ["r²SCAN+rVV10's bare surface energies, as means over Wulff shapes, against 17 measured on oxides, nearly all by calorimetry on powders: 28% off on average (our mark is 25%), and 7 are too large in size; the changes between them are 79% off (mark 50%), and 37 of 49 go the right way. This missed our marks. The measurements disagree too: monoclinic ZrO2 has 3.45 J/m² by its heat of solution (Radha et al., 2009), and 1.93 by that of adsorbing water (Drazin and Castro, 2015).", "r²SCAN+rVV10's shifts of the outer atoms, against 18 from diffraction on TiO2, Al2O3, MgO and ZnO: 64% off on average (our mark is 40%), and 12 are too large in size; 16 of 18 have the right sign. This missed our marks.", "The crystals' ionisation energies in HSE06, one-shot or self-consistent, against 9 from photoemission on oxides and GaN: 7% off on average (our mark is 10%), and 3 are too large in size; the changes between them are 71% off (mark 50%), and 24 of 27 go the right way. This missed our marks.", "A search with twice the effort, from another seed, found a lower form, by over 0.02 J/m², in 0 of 40 bare films that keep their phase. The largest gain was 0.00 J/m², or 0% of their mean surface energy.", "The records give the forms so found, but a film with no such start may have missed as much.", "In PBEsol, Quantum ESPRESSO's energies for each area differ from VASP's by 1.1% on average, in 82 of our bare films.", "On average over the 348 of our bare HfO2 films that had both, one-shot HSE06 differs from self-consistent HSE06 by 0.3% in the energy for each area, +0.05 eV (+0.6%) in the ionisation energy and +0.13 eV (+2.5%) in the gap.", "Another code, our DFT code, with its own PAW files, puts the polar, antipolar and tetragonal crystals' r²SCAN+rVV10 energies over the monoclinic's within 2.1 meV per cation of VASP's, and within 3.5%."], "doubts": ["Some of these results are doubtful; see the notes after them."], "thickness_at_the_crystal's_density_nm": 0.72, "r²SCAN+rVV10_phase": "Of the 32 bonds that its middle has as cut, it has broken 4, and it has made 0 new. As vectors they lie 0.58 Å from the crystal's, and have -0% of the differences between their lengths. The coordination there is 6.4. So it has left its phase, as it was cut.", "energies": {"about": "The film's energy over that of its crystal, for the area of its two faces, so it's their mean.", "excess_energy_J_per_m2": {"r²SCAN+rVV10": 1.765, "r²SCAN": 1.508, "PBEsol": 1.374, "LDA": 1.591, "one-shot HSE06": 1.358, "HSE06": 1.351, "spread_as_percent_of_the_main_value": 23}, "the_compound's_usual_phase": "monoclinic (P2₁/c)", "the_film's_energy_over_that_phase's_crystal_meV_per_cation": {"r²SCAN+rVV10": 1129.2, "r²SCAN": 1003.2, "PBEsol": 914.2, "LDA": 1017.3, "one-shot HSE06": 926.2, "HSE06": 921.1}, "its_own_crystal's_part_of_that_meV_per_cation": {"r²SCAN+rVV10": 127.8, "r²SCAN": 147.5, "PBEsol": 134.8, "LDA": 114.6, "one-shot HSE06": 155.5, "HSE06": 154.7}}, "r²SCAN+rVV10_stress": {"about": "The film's stress beyond its crystal's, as the mean of its two faces. It's positive where a face would shrink, and x is along the cell's first axis.", "excess_stress_N_per_m": {"xx": -6.96, "yy": 8.79, "xy": -0.02}}, "levels_eV": {"the_top's_vacuum_over_the_bottom's": {"r²SCAN+rVV10": 0.0, "r²SCAN": 0.0, "PBEsol": 0.0, "LDA": 0.0, "HSE06": 0.0}, "about_the_edges": "Against the vacuum beside each face. The film's own edges are its last filled and first empty levels, wherever in the film they lie.", "the_film's_own_edges": {"r²SCAN+rVV10": {"top": {"ionisation_energy": 5.67, "electron_affinity": 1.7}, "bottom": {"ionisation_energy": 5.67, "electron_affinity": 1.7}, "gap": 3.96}, "one-shot HSE06": {"top": {"ionisation_energy": 6.43, "electron_affinity": 1.3}, "bottom": {"ionisation_energy": 6.43, "electron_affinity": 1.3}, "gap": 5.14}, "HSE06": {"top": {"ionisation_energy": 6.37, "electron_affinity": 1.35}, "bottom": {"ionisation_energy": 6.37, "electron_affinity": 1.35}, "gap": 5.02}}}, "r²SCAN+rVV10_structure": {"about": "Coordinations are Hoppe's effective ones, with their weighted bond lengths. An anion's charge is Bader's, with its hydrogens'. A face's anions are those down to 1.2 Å under its outer layer of cations.", "space_group_within_0.05_A": "P2_1/m", "its_cut_leaves_two_like_faces": true, "the_crystal": {"coordination": 6.8, "bond_A": 2.143, "bader_charge_e": 2.67, "anions": ["8 O on 4 cations at 2.21 Å, -1.34 e"]}, "layers_of_cations_from_the_top": {"coordination": [5.6, 6.4, 6.4, 5.6], "bond_A": [2.095, 2.114, 2.114, 2.095], "bader_charge_e": [2.59, 2.62, 2.62, 2.59]}, "spacings_between_them_A": [1.16, 2.559, 1.16], "their_changes_from_the_crystal's_percent": [-35.7, 42.0, -35.7], "each_face's_anions_and_any_foreign_ones_inside": {"top": ["4 O on 3 cations at 2.13 Å, -1.31 e"], "bottom": ["4 O on 3 cations at 2.13 Å, -1.31 e"]}, "cell_A": [[5.042, 0.0, 0.0], [0.0, 7.212, 0.0], [0.0, 0.0, 19.6]], "fractional_positions": {"O": "0.3134 0.0627 0.6440; 0.3134 0.5627 0.6440; 0.8427 0.5626 0.6412; 0.8427 0.0626 0.6412; 0.3660 0.8127 0.5518; 0.3660 0.3127 0.5518; 0.8491 0.3126 0.5437; 0.8491 0.8126 0.5437; 0.6499 0.0627 0.4563; 0.6499 0.5627 0.4563; 0.1330 0.0626 0.4482; 0.1330 0.5626 0.4482; 0.6563 0.8127 0.3588; 0.6563 0.3127 0.3588; 0.1856 0.3125 0.3560; 0.1856 0.8125 0.3560", "Hf": "0.0912 0.3127 0.6245; 0.0912 0.8127 0.6245; 0.5811 0.0626 0.5653; 0.5811 0.5626 0.5653; 0.9179 0.8126 0.4347; 0.9179 0.3126 0.4347; 0.4077 0.5626 0.3755; 0.4077 0.0626 0.3755"}}, "notes_on_the_results": {"doubts": ["This film has left the phase that it was cut from, so its values are those of what it became, and its energy for each area isn't that phase's surface energy. "]}, "run_times": ["a crystal's r²SCAN+rVV10 relaxation in VASP, with steps from PET-MAD, 6 runs (12 atoms): 264 to 519 s each on 8 vCPUs (AMD EPYC).", "a search of the faces with the learned potential PET-MAD, 2 runs (24 atoms): 136 to 171 s each on 16 vCPUs (Intel Xeon).", "a film's r²SCAN+rVV10 relaxation in VASP, with steps from PET-MAD, 6 runs (24 atoms): 360 to 1,412 s each on 8 vCPUs (AMD EPYC, Intel Xeon).", "relaxations with the learned potential PET-MAD, 3 runs (24 atoms): 45 to 75 s each on 8 vCPUs (AMD EPYC, Intel Xeon).", "a film's single points in VASP, in r²SCAN+rVV10, r²SCAN, PBEsol and the LDA, with Bader's charges by critic2 (24 atoms): 349 s on 8 vCPUs (AMD EPYC).", "a film's one-shot HSE06 single point in VASP, after one in r²SCAN+rVV10 (24 atoms): 212 s on 16 vCPUs (AMD EPYC).", "a film's HSE06 single point in VASP, after one in r²SCAN+rVV10 (24 atoms): 1,268 s on 16 vCPUs (AMD EPYC).", "a crystal's single points in VASP, in r²SCAN+rVV10, r²SCAN, PBEsol and the LDA, with Bader's charges by critic2, 2 runs (12 atoms): 172 to 288 s each on 8 vCPUs (AMD EPYC, Intel Xeon).", "a crystal's one-shot HSE06 single point in VASP, after one in r²SCAN+rVV10, 3 runs (12 atoms): 135 to 157 s each on 8 vCPUs (AMD EPYC).", "a crystal's HSE06 single point in VASP, after one in r²SCAN+rVV10, 3 runs (12 atoms): 583 to 984 s each on 32 vCPUs (AMD EPYC).", "a crystal's r²SCAN+rVV10 relaxation in VASP, with steps from PET-MAD, 3 runs (12 to 24 atoms): 415 to 482 s each on 16 vCPUs (AMD EPYC).", "a crystal's single points in VASP, in r²SCAN+rVV10, r²SCAN, PBEsol and the LDA, with Bader's charges by critic2 (12 atoms): 176 s on 16 vCPUs (AMD EPYC)."]}